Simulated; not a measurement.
{"what": "The passage of one Al atom through monolayer 1H-MoS₂ with two S vacancies, one in each face and as close as they can be, at 2% biaxial tension.", "series": ["Metals through monolayer 1H-MoS₂ with two S vacancies, one in each face and as close as they can be, at 2% biaxial tension (the metal changes)", "Al through monolayer 1H-MoS₂ with two S vacancies, one in each face and as close as they can be, under biaxial tension (the strain changes)"], "method": "Plane-wave PAW DFT in our DFT code, with a smooth cutoff about 450 eV, Gaussian smearing of 0.01 eV, a dipole correction and a search for lower electronic states at each minimum and top. Structures, and every value that names no other method, are from r²SCAN+rVV10 on Γ alone, at its own lattice constant. The values of HSE06+rVV10, rev-vdW-DF2, RPBE are single points at those structures, and not their own minima or saddles. HSE06's rVV10 has our DFT code's own fitted damping. RPBE has no dispersion. Each value under energies includes the change that r²SCAN+rVV10 gave on a Γ-centred 3×3 k-mesh. The periodic cell is neutral, with one guest, and the sheet free-standing, with no substrate, metal film or field. Energies are static, with no zero-point or thermal terms, and with collinear spin and no spin–orbit coupling.", "search": "The learned potential PET-MAD-S 1.6 proposed the structures: it dropped the atom on up to ten spots of each face (or of one, where they're alike) and put it at 16 random places in the sheet, all within 2.5 Å of the defect's middle, and relaxed 14 ways through, of which 2 had their minima relaxed in DFT. The minima and tops given here were then relaxed in r²SCAN+rVV10, with every atom free and the cell fixed, the tops by a climbing elastic band. The atom was also dropped into the widest channel, and straight over the potential's best landing, in r²SCAN+rVV10 itself. The path is the lowest over all those hops, which may be joined through copies by symmetry. Hops that looked far lower than the highest weren't climbed. No search was made for a path on which one of the sheet's atoms goes on in the guest's place, so a lower route may exist. Bands were split at their relaxed dips, which then count as stops.", "lab_check": "The barriers are unchecked, as we found no measured one for a metal's passage through a known opening. Against related measurements, mostly on supported sheets or bulk crystals, r²SCAN+rVV10 missed two of our marks. Taking a top under the free atom's energy plus 0.3 eV as passable, it gave 4 of 5 reported outcomes (3 of them inferred with DFT's help), but not the only one that was blocked, Au at bilayer silica. For K on graphene it gave a binding 46% (0.46 eV) stronger, and a height just over 7% lower, than those on graphite, against marks of 25% and 7%. It met our marks on 6 bond lengths in graphene's holes (1.2% off on average; 4 are EXAFS fits of N-doped carbon powders) and on adatoms' sites and magnetism (5 of 6 right, but not Co's site).", "known_errors": "The search can miss a lower path or minimum. A second one, with other random starts and twice the effort, moved 5 of 58 random cases' barriers by over 0.1 eV: one down by 0.4 eV (53%), and four up by 8 to 14%. Another learned potential led DFT to a barrier over 0.1 eV lower in 2 of 27 (by 4 to 5%), and to such a deeper minimum in 1 of 28 (by 7% of its binding). Cells about twice as large moved 10 barriers by 0.05 eV on average (1.5% of their mean, but 45% of the smallest), and their binding energies by up to 7%, though the cases that depend most on the k-mesh weren't among them. In 4 cases VASP, on the same structures, differed by up to 0.02 eV in the barrier (at most 8%) and up to 0.13 eV in the binding energy (29% of that one).", "definitions": "A minimum counts if the guest has pulled none of the sheet's atoms from its place and lies within 3.3 Å of the defect's axis, or else only where no other was found. A landing is the lowest such one that an atom dropped from that side relaxed into, which can lie within the sheet, or at which the proposed paths stopped at over 2.1 Å from the middle on that side, if the way from there has the same top. A barrier is the path's top over that landing, so it leaves out the energy to get away again afterwards. The binding energy is the free atom's and the empty sheet's, less that of the deepest minimum that counts, which needn't lie on the path. A height is over the sheet's middle plane, as that lies about the atom. The solid metal is fcc Al. Where the atom slides on from such a landing, over humps of under 0.1 eV, to a minimum that still lies over 0.2 Å on its side, that is the landing instead.", "empty_sheet": {"cell": "Mo27S52", "unstrained_lattice_constant_A": 3.172, "faces_are_alike": true, "widest_straight_channel_radius_to_the_nuclei_A": 1.77, "cell_moment_muB": {"r²SCAN+rVV10": 0.0, "HSE06+rVV10": 0.0, "rev-vdW-DF2": 0.0, "RPBE": 0.0}, "highest_filled_and_lowest_empty_level_from_the_upper_vacuum_eV": {"r²SCAN+rVV10": [-5.95, -5.02], "HSE06+rVV10": [-6.26, -4.85]}, "about": "This is the lowest form that was found from starts near the plain cut. One whose atoms have hopped to other sites could be lower.", "largest_move_as_the_opening_relaxed_A": 0.18}, "free_atom_moment_muB": {"r²SCAN+rVV10": 1.0, "HSE06+rVV10": 1.0, "rev-vdW-DF2": 1.0, "RPBE": 1.0}, "outcome": "From above the atom can stop at a height of 2.8 Å, but a way that never rises more than 0.1 eV above that leads on to a minimum that is 0.35 eV lower, in r²SCAN+rVV10 on the coarser k-mesh. So that minimum is taken as the landing.", "energies": {"barrier_from_above_eV": {"r²SCAN+rVV10": 1.84, "HSE06+rVV10": 1.72, "rev-vdW-DF2": 1.88, "RPBE": 1.91}, "binding_energy_eV": {"r²SCAN+rVV10": 2.96, "HSE06+rVV10": 3.42, "rev-vdW-DF2": 2.63, "RPBE": 2.07}, "top_over_the_free_atom_eV": {"r²SCAN+rVV10": -1.12, "HSE06+rVV10": -1.71, "rev-vdW-DF2": -0.75, "RPBE": -0.17}, "deepest_minimum_over_the_solid_metal_eV": {"r²SCAN+rVV10": 0.77}, "top_over_the_solid_metal_eV": {"r²SCAN+rVV10": 2.61}, "deepest_minimum_over_an_adatom_on_the_perfect_sheet_eV": {"r²SCAN+rVV10": -1.07, "HSE06+rVV10": -1.39, "rev-vdW-DF2": -0.84, "RPBE": -0.78}, "top_over_an_adatom_on_the_perfect_sheet_eV": {"r²SCAN+rVV10": 0.77, "HSE06+rVV10": 0.32, "rev-vdW-DF2": 1.05, "RPBE": 1.13}}, "agreement": {"barrier_from_above": "The 4 functionals span 0.19 eV (10% of r²SCAN+rVV10's value), and agree on the sign.", "binding_energy": "The 4 functionals span 1.35 eV (46% of r²SCAN+rVV10's value), and agree on the sign.", "top_over_the_free_atom": "The 4 functionals span 1.54 eV (138% of r²SCAN+rVV10's value), and agree on the sign."}, "rates": {"about": "log₁₀ of the passages a second of an atom at the upper landing, by Arrhenius's law with an assumed, and not calculated, attempt frequency of 10¹³ per second. It leaves out getting away on the far side, and the atom's leaving by easier ways.", "at_100_C": {"r²SCAN+rVV10": -11.9, "HSE06+rVV10": -10.2, "rev-vdW-DF2": -12.4, "RPBE": -12.8, "spread_in_decades": 2.6}, "at_400_C": {"r²SCAN+rVV10": -0.8, "HSE06+rVV10": 0.1, "rev-vdW-DF2": -1.1, "RPBE": -1.3, "spread_in_decades": 1.4}}, "landing_from_above": {"height_A": 1.56, "nearest_neighbours_A": {"Mo": [2.46, 2.53, 2.54]}, "guest_hirshfeld_moment_muB": 0.09, "guest_bader_charge_e": 1.24, "largest_move_of_a_sheet_atom_A": 0.33, "cell_moment_muB": {"r²SCAN+rVV10": 1.0, "HSE06+rVV10": 1.0, "rev-vdW-DF2": 1.0, "RPBE": 1.0}, "highest_filled_and_lowest_empty_level_from_the_upper_vacuum_eV": {"r²SCAN+rVV10": [-5.73, -5.15], "HSE06+rVV10": [-5.99, -5.02]}}, "top_of_the_path": {"height_A": 1.0, "nearest_neighbours_A": {"S": [2.38], "Mo": [2.47, 2.49, 2.75]}, "guest_hirshfeld_moment_muB": 0.01, "guest_bader_charge_e": 1.27, "largest_move_of_a_sheet_atom_A": 1.22, "cell_moment_muB": {"r²SCAN+rVV10": 1.0, "HSE06+rVV10": 1.0, "rev-vdW-DF2": 1.0, "RPBE": 1.0}, "highest_filled_and_lowest_empty_level_from_the_upper_vacuum_eV": {"r²SCAN+rVV10": [-5.64, -5.16], "HSE06+rVV10": [-5.95, -5.01]}, "energy_of_bending_the_sheet_alone_eV": 3.63}, "path": {"about": "From above to below, in r²SCAN+rVV10, without the finer mesh. Energies count from the landing from above, and the images' include the smearing's entropy.", "steps": [{"minimum_eV": 0.0, "height_A": 1.56, "nearest_neighbours_A": {"Mo": [2.46, 2.53, 2.54]}}, {"hop": "climbed", "top_eV": 1.8, "images_height_A": [1.56, 1.57, 1.0, 0.53, -0.0], "images_eV": [0.0, 0.39, 1.8, 1.47, 1.37], "images_cell_moment_muB": [1.0, 1.0, 1.0, 1.0, 1.0]}, {"minimum_eV": 1.37, "height_A": -0.0, "nearest_neighbours_A": {"Mo": [2.46, 2.49, 2.68]}}, {"hop": "a copy of another by symmetry", "top_eV": 1.8, "images_height_A": [0.0, -0.53, -1.0, -1.57, -1.56], "images_eV": [1.37, 1.47, 1.8, 0.39, 0.0], "images_cell_moment_muB": [1.0, 1.0, 1.0, 1.0, 1.0]}, {"minimum_eV": 0.0, "height_A": -1.56, "nearest_neighbours_A": {"Mo": [2.46, 2.53, 2.54]}}], "crosses_this_far_from_the_axis_A": 1.0, "higher_paths_tops_eV": [2.27]}, "structures": {"about": "Cartesian positions in Å, from r²SCAN+rVV10, of the guest and of 24 of the sheet's atoms about its way.", "cell": [[14.561, 8.407, 0.0], [-14.561, 8.407, 0.0], [0.0, 0.0, 17.0]], "empty": ["Mo 3.17 -1.83 0.00", "Mo 1.47 0.85 0.00", "S 3.11 0.02 1.53", "S 3.11 0.02 -1.53", "Mo 4.81 0.94 0.00", "Mo -1.47 0.85 0.00", "Mo -3.22 3.69 0.00", "S -1.57 2.69 1.53", "S -1.57 2.69 -1.53", "Mo 0.00 3.67 0.00", "S 1.57 2.69 1.53", "S 1.57 2.69 -1.53", "S 0.00 5.56 1.53", "S 0.00 5.56 -1.53", "Mo 3.22 3.69 0.00", "Mo -3.17 -1.83 0.00", "S -1.54 -2.71 1.53", "S -1.54 -2.71 -1.53", "Mo 0.00 -1.69 0.00", "S 1.54 -2.71 1.53", "S 1.54 -2.71 -1.53", "Mo -4.81 0.94 0.00", "S -3.11 0.02 1.53", "S -3.11 0.02 -1.53"], "landing_from_above": ["Al 0.12 0.08 1.59", "Mo 3.21 -1.83 0.03", "Mo 1.75 1.01 0.01", "S 3.29 0.04 1.57", "S 3.25 -0.02 -1.54", "Mo 4.89 0.93 -0.02", "Mo -1.70 0.90 0.03", "Mo -3.23 3.72 0.00", "S -1.63 2.75 1.57", "S -1.58 2.74 -1.51", "Mo 0.01 3.69 0.03", "S 1.67 2.82 1.57", "S 1.61 2.82 -1.53", "S 0.00 5.59 1.54", "S 0.00 5.57 -1.52", "Mo 3.25 3.76 -0.01", "Mo -3.23 -1.86 0.02", "S -1.63 -2.82 1.57", "S -1.63 -2.78 -1.54", "Mo -0.07 -1.91 0.03", "S 1.57 -2.78 1.56", "S 1.58 -2.74 -1.52", "Mo -4.87 0.93 -0.01", "S -3.27 0.00 1.57", "S -3.23 -0.03 -1.54"], "top_of_the_path": ["Al 0.44 0.80 1.01", "Mo 3.28 -1.89 -0.03", "Mo 2.60 1.29 -0.13", "S 3.53 -0.11 1.56", "S 3.50 -0.15 -1.71", "Mo 5.12 0.72 -0.06", "Mo -1.85 0.87 0.07", "Mo -3.28 3.71 0.01", "S -1.72 2.77 1.59", "S -1.68 2.71 -1.50", "Mo -0.12 3.71 0.03", "S 1.53 2.82 1.62", "S 1.54 2.89 -1.58", "S -0.04 5.61 1.54", "S -0.04 5.59 -1.51", "Mo 3.13 3.89 -0.01", "Mo -3.27 -1.85 0.04", "S -1.64 -2.73 1.59", "S -1.61 -2.68 -1.50", "Mo -0.13 -1.73 0.10", "S 1.57 -2.68 1.53", "S 1.50 -2.66 -1.48", "Mo -4.93 0.89 0.01", "S -3.37 -0.02 1.61", "S -3.30 -0.04 -1.56"]}, "run_times": ["relaxation with r²SCAN+rVV10 in our DFT code (3 atoms): 6 s on 8 vCPUs (AMD EPYC).", "starting structures, relaxed by the learned potential PET-MAD-S 1.6 (79 atoms): 62 s on 4 vCPUs (AMD EPYC).", "r²SCAN+rVV10 relaxations in our DFT code, with searches for lower electronic states, 20 runs (79 to 80 atoms): 150 to 343 s each on 16 vCPUs (AMD EPYC, Intel Xeon).", "a search for resting places and paths, by the learned potential PET-MAD-S 1.6 (80 atoms): 636 s on 8 vCPUs (Intel Xeon).", "r²SCAN+rVV10 climbing elastic band in our DFT code, with a search for lower electronic states at its top, 3 runs (80 atoms): 930 to 1,582 s each on 16 vCPUs (AMD EPYC).", "single points in our DFT code, with searches for lower electronic states, by r²SCAN+rVV10, rev-vdW-DF2, RPBE, 4 runs (1 to 80 atoms): 148 to 763 s each on 16 vCPUs (AMD EPYC).", "HSE06+rVV10 single point in our DFT code, started from r²SCAN+rVV10's, with searches for lower electronic states, 4 runs (1 to 80 atoms): 21 to 66 s each on one H200.", "single points in our DFT code, with searches for lower electronic states, by r²SCAN+rVV10 (79 atoms): 235 s on 16 vCPUs (AMD EPYC).", "r²SCAN+rVV10 relaxation of the solid metal in our DFT code (1 atoms): 6 s on 8 vCPUs (AMD EPYC)."]}